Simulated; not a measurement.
{"formula": "YFeSb2", "space_group": "P4/nmm", "property": "relaxed structure and formation energy", "method": {"name": "r²SCAN", "program": "dft", "known_error": "On magnetic metals in our tests, it missed measured formation enthalpies by 0.08 eV per atom and volumes by 2% on average. Its competing phases and elements may have used any of our builds. Put on one zero, their energies agreed within 0.13 meV per atom in nine of ten, but about one magnetic run in fifty ended in another state."}, "notes": ["A learned potential took the relaxation's first steps, and DFT finished it. No distortion of lower symmetry was looked for, except any that an order of spins or orbitals brings, so the crystal may be unstable against one.", "The values with spin–orbit coupling rest on a further run, with no atom moved and the spins started along c. All the others leave it out.", "The hull is built from a list of measured and predicted phases of these elements, in the same method. Most of those were relaxed by a learned potential and then loosely by DFT, which in a few left the potential's cell as it was.", "In our tests the cohesive energies of 22 transition metals missed by 0.4 eV per atom on average, and a compound carries its elements' errors in proportion.", "The states at the Fermi level are averaged over about 0.1 eV.", "A label such as Sb1 counts that element's sites, in the structure's order.", "Our list of phases has no other structure of this formula, so none was compared.", "r²SCAN puts the magnetic metals Cr, Fe and Co too low in energy beside many of their compounds, so one that has been made can seem unstable, most of all where that element is among its competing phases. In our tests, the formation energies of CoSb, Co₂P, Zr₂Co, HfCo₂, FeGe, FeSi and Cr₃Si lay about 0.1 to 0.2 eV per atom above measured ones, but those of Pt's alloys with Cr or Fe (CrPt₃, FePt, FePt₃ and Fe₃Pt) lay about as far below.", "In square sheets of Fe in tetrahedra, r²SCAN gives moments that are too large, and often a gap. Real crystals with such sheets are mostly metals, with smaller moments or, as in FeSe and LiFeAs, no magnetic order.", "r²SCAN can give a metal moments that are too large, or that the real one lacks, and can choose the wrong order."], "caution": "Some of these results are doubtful; see the notes after them.", "values": {"formation_energy_eV_per_atom": -0.591, "energy_above_hull_meV_per_atom": 108, "cohesive_energy_eV_per_atom": 4.06, "band_gap_eV": 0.0, "states_at_fermi_level_per_eV_per_atom": 0.35, "unenhanced_sommerfeld_coefficient_mJ_per_K2_per_mol_of_atoms": 0.82, "density_g_per_cm3": 6.98, "volume_Å3_per_atom": 23.11, "magnetic_order": "ferromagnetic", "kind_of_order_is_decided_in_this_method": false, "net_moment_μB_per_formula_unit": 3.09, "formation_energy_with_spin_orbit_eV_per_atom": -0.591, "band_gap_with_spin_orbit_eV": 0.0, "states_at_fermi_level_with_spin_orbit_per_eV_per_atom": 0.35, "dimensions_of_bonding": 3, "is_polar": false, "nearest_neighbours_Å": {"Fe–Sb": 2.71, "Sb–Sb": 2.96, "Y–Sb": 3.15}, "neighbours": {"Y": "8 Sb (4 at 3.15 and 4 at 3.25 Å) and 4 Fe at 3.50 Å", "Fe": "4 Sb at 2.71 Å, 4 Fe at 2.96 Å and 4 Y at 3.50 Å", "Sb1": "4 Sb at 2.96 Å and 4 Y at 3.25 Å", "Sb2": "4 Fe at 2.71 Å and 4 Y at 3.15 Å"}, "lowest_mixture_of_other_formulas": [{"formula": "YSb", "space_group": "Fm-3m", "share_of_atoms": 0.5, "formation_energy_eV_per_atom": -1.399, "structure_is_from": "the Materials Project"}, {"formula": "Fe", "share_of_atoms": 0.25}, {"formula": "Sb", "share_of_atoms": 0.25}], "energy_above_that_mixture_meV_per_atom": 108}, "structure": {"origin_choice": 2, "cell": {"a": 4.181, "c": 10.576}, "sites": [["Y", "2c", 0.25, 0.25, 0.2652], ["Fe", "2a", 0.75, 0.25, 0], ["Sb", "2b", 0.75, 0.25, 0.5], ["Sb", "2c", 0.25, 0.25, 0.8367]], "relaxed_in": "r²SCAN", "before_relaxation": {"source": "a calculated one from the Alexandria database", "space_group": "P4/nmm", "origin_choice": 2, "cell": {"a": 4.314, "c": 9.523}, "sites": [["Y", "2c", 0.25, 0.25, 0.2394], ["Fe", "2a", 0.75, 0.25, 0], ["Sb", "2b", 0.75, 0.25, 0.5], ["Sb", "2c", 0.25, 0.25, 0.859]]}}, "notes_on_the_results": {"notes": ["The formation energy is relative to hcp Y (ferromagnetic in r²SCAN, unlike the real metal; the moments lower that metal by about 40 meV per Y atom), ferromagnetic bcc Fe and rhombohedral Sb.", "The magnetic order is undecided, since the lowest states are too close to rank with confidence."]}, "run_times": {"relaxation_and_ground_state": ["The learned potential PET-OMat, first guess at the structure, which DFT may not use (8 atoms): 14 s on 4 vCPUs (AMD EPYC).", "r²SCAN single point, 3 runs (8 atoms, spin-polarised): from 34 s to 58 s (both of those: 256 k-points, light settings) on 4 vCPUs (Intel Xeon), summing to 2.1 min.", "r²SCAN single point (16 atoms, 128 k-points, spin-polarised, light settings): 10 s on 16 vCPUs (AMD EPYC).", "r²SCAN relaxation, 7 runs (spin-polarised): from 9 s (8 atoms, 196 k-points, 4 steps) to 36 s (16 atoms, 240 k-points, 3 steps) on 16 vCPUs (AMD EPYC), summing to 2.2 min.", "r²SCAN relaxation, 2 runs (8 atoms): 15 s (216 k-points, 5 steps) and 17 s (196 k-points, 7 steps) on 4 vCPUs (Intel Xeon).", "r²SCAN single point, 6 runs (8 atoms): from 8 s (256 k-points, light settings) to 57 s (256 k-points, spin-polarised, light settings) on 4 vCPUs (Intel Xeon), summing to 3.0 min.", "r²SCAN single point, 13 runs (spin-polarised): from 10 s (16 atoms, 128 k-points, light settings) to 74 s (16 atoms, 240 k-points) on 16 vCPUs, summing to 6.4 min.", "r²SCAN single point with band energies (8 atoms, 576 k-points, bands at 126 k-points, spin-polarised): 12 s on 16 vCPUs (AMD EPYC).", "r²SCAN single point with density of states (8 atoms, 147 k-points, 1,176-point k-mesh for the density of states, spin-polarised): 7 s on 16 vCPUs (AMD EPYC).", "r²SCAN+SOC single point with density of states (8 atoms, 147 k-points, 1,176-point k-mesh for the density of states): 19 s on 16 vCPUs (AMD EPYC).", "Together these used 2.9 vCPU-hours."]}}